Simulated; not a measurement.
{"formula": "BaIn11Ga", "space_group": "C2/m", "property": "orbital make-up of the electronic states", "method": {"name": "r²SCAN, with Löwdin's projections of the states", "program": "our DFT code", "known_error": "In our tests on 61 crystals, our DFT code and VASP agreed within 0.05 eV on a centre and 1 point on a share nine times in ten, but another choice of orbitals often changes a share by 10 to 60% of itself, and typically moves a centre by 0.1 eV, or by 0.3 for an early metal's d and 0.7 for a metal's p."}, "notes": ["Our DFT code projects the states on free atoms' orbitals, made orthogonal by Löwdin's method, and our own script averages over energy, so counts and shares are approximate.", "A shell's centre is the mean energy of the middle 80% of its filled states, over all its element's atoms, and its marks are the means around their 10% and 90% points. Its count includes its share of the bonds, so a formally empty shell has one too.", "Energies are from the Fermi level, and states are counted down to −17 eV. A shell may have gaps between its marks, so its centre is a mean and needn't be a level. Weight in a distant band can pull a mark far out, and the centre too.", "Densities of states are of both spins, and are converged to about 5%, except beside narrow peaks and in dips. Those at the Fermi level are averaged over about 0.1 eV, so beside a steep edge they take in its tail.", "The rest of the states lies in shells that aren't named, such as most elements' outer s, or in no orbital, as between the atoms. Most metals' empty p shells aren't projected on, so their neighbours' counts and shares take in part of that weight.", "The empty d shell of Ba is projected on for the shares, and not for the counts.", "The d shell of Ba is wide enough to take in part of the neighbours' states, so its weight at the Fermi level can be too high.", "These states are calculated without spin–orbit coupling, which would split Ba 5p and In 5p."], "values": {"filled_shells": {"Ba 5p": {"electrons_per_atom": 6.0, "centre_eV": -14.38, "lower_mark_eV": -14.5, "upper_mark_eV": -14.3}, "In 5s": {"electrons_per_atom": 1.3, "centre_eV": -4.77, "lower_mark_eV": -8.5, "upper_mark_eV": -1.1}, "In 5p": {"electrons_per_atom": 1.8, "centre_eV": -3.4, "lower_mark_eV": -7.9, "upper_mark_eV": -0.6}, "Ga 4s": {"electrons_per_atom": 1.3, "centre_eV": -5.36, "lower_mark_eV": -9.3, "upper_mark_eV": -1.1}, "Ga 4p": {"electrons_per_atom": 1.9, "centre_eV": -3.94, "lower_mark_eV": -7.8, "upper_mark_eV": -0.7}}, "states_at_the_fermi_level_per_eV_per_atom": 0.44, "mean_states_per_eV_per_atom_in_ranges_from_the_fermi_level": {"−1.5 to 0 eV": 0.44, "−0.3 to 0 eV": 0.41, "0 to 0.3 eV": 0.43, "0 to 1.5 eV": 0.47}, "shares_at_the_fermi_level_percent": {"In 5p": 59, "In 5s": 23, "Ba 5d": 8, "Ga 4p": 5, "Ga 4s": 2, "the rest": 3}, "states_at_the_fermi_level_per_eV_per_atom_of_its_element": {"Ba 5d": 0.45, "In 5s": 0.12, "In 5p": 0.31, "Ga 4s": 0.13, "Ga 4p": 0.3}}, "structure": {"cell": {"a": 6.241, "b": 14.167, "c": 8.391, "beta": 105.17}, "sites": [["Ba", "2a", 0, 0, 0], ["In", "2c", 0, 0, 0.5], ["In", "4e", 0.25, 0.25, 0], ["In", "8j", 0.1081, 0.3923, 0.2273], ["In", "8j", 0.1967, 0.1747, 0.3614], ["Ga", "2d", 0, 0.5, 0.5]], "relaxed_in": "r²SCAN", "starting_structure": "a calculated one from the Alexandria database"}, "ground_state": {"method": "r²SCAN", "program": "our DFT code", "energy_above_hull_meV_per_atom": 69, "magnetic_order": "none"}, "notes_on_the_results": {"notes": ["Within 1.5 eV of the Fermi level the density of states, per eV and atom and averaged over about 0.1 eV, is highest (0.52) at +0.95 eV. Within 1.5 eV of the Fermi level it is lowest (0.38) at −0.30 eV."]}, "run_times": {"this_property": ["Our DFT code, r²SCAN single point with density of states, 2 runs (13 atoms, 245 k-points, 1,152-point k-mesh for the density of states): 75 to 85 s each on 16 vCPUs (AMD EPYC).", "Of these, the runs added for the analysis of the shells (methods run: r²SCAN) used 20 vCPU-minutes.", "Of these, the runs added for the analysis of the Fermi level (methods run: r²SCAN) used 23 vCPU-minutes.", "A calculation may also rest on runs that weren't added for it."]}}